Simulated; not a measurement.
{"formula": "AgHg2InBr4", "space_group": "P1", "property": "relaxed structure and formation energy", "method": {"name": "r²SCAN+rVV10", "program": "our DFT code", "known_error": "On layered crystals in our tests, it missed measured formation enthalpies by 0.08 eV per atom and volumes by 1.9% on average. Its competing phases and elements may have used any of our builds. Put on one zero, their energies agreed within 0.13 meV per atom in nine of ten, but about one magnetic run in fifty ended in another state."}, "notes": ["The values with spin–orbit coupling rest on a further run, with no atom moved. All the others leave it out. In our tests on six compounds, our DFT code and VASP differed by 0.01 eV per atom on average in the coupling's effect on the formation energy.", "The hull is built from a list of measured and predicted phases of these elements, in the same method. Most of those were relaxed by a learned potential and then loosely by DFT, which in a few left the potential's cell as it was.", "In our tests the cohesive energies of 22 transition metals missed by 0.4 eV per atom on average, and a compound carries its elements' errors in proportion.", "A label such as Hg1 counts that element's sites, in the structure's order.", "Our list of phases has no other structure of this formula, so none was compared.", "r²SCAN+rVV10 puts Cu's and Ag's filled d levels too high, so such a compound's gap is typically 1 to 2 eV too narrow, and can close."], "caution": "Some of these results are doubtful; see the notes after them.", "values": {"formation_energy_eV_per_atom": -0.531, "energy_above_hull_meV_per_atom": 97, "cohesive_energy_eV_per_atom": 2.18, "band_gap_eV": 1.23, "gap_is_direct": false, "least_direct_gap_eV": 1.24, "density_g_per_cm3": 6.23, "volume_Å3_per_atom": 31.43, "magnetic_order": "none", "formation_energy_with_spin_orbit_eV_per_atom": -0.512, "band_gap_with_spin_orbit_eV": 1.15, "least_direct_gap_with_spin_orbit_eV": 1.19, "dimensions_of_bonding": 2, "is_polar": true, "nearest_neighbours_Å": {"In–Br": 2.49, "Ag–Hg": 2.75}, "neighbours": {"Ag": "2 Hg at 2.75 and 2.78 Å and 3 Br (1 at 2.76, 1 at 2.83 and 1 at 2.84 Å) [AgBr₃, with angles of 80, 99 and 100°]", "Hg1 and Hg2": "1 Ag at 2.75 to 2.78 Å and 1 Hg at 3.05 Å (Ag–Hg–Hg 108 to 132°)", "In": "4 Br (1 at 2.49, 1 at 2.53 and 2 at 2.54 Å) [InBr₄ tetrahedron, angles 104 to 114°]", "Br1, Br2 and Br4": "1 In at 2.53 to 2.54 Å and 1 Ag at 2.76 to 2.84 Å (In–Br–Ag 90 to 115°)", "Br3": "1 In at 2.49 Å"}, "shortest_distances_of_other_pairs_Å": {"Ag–In": 3.8}, "lowest_mixture_of_other_formulas": [{"formula": "InBr3", "space_group": "C2/m", "share_of_atoms": 0.5, "formation_energy_eV_per_atom": -1.007, "structure_is_from": "the Materials Project"}, {"formula": "HgBr", "space_group": "I4/mmm", "share_of_atoms": 0.25, "formation_energy_eV_per_atom": -0.492, "structure_is_from": "the Materials Project"}, {"formula": "Ag3Hg", "space_group": "Pm-3m", "share_of_atoms": 0.167, "formation_energy_eV_per_atom": -0.008, "structure_is_from": "the Materials Project"}, {"formula": "Hg", "share_of_atoms": 0.083}], "energy_above_that_mixture_meV_per_atom": 97}, "structure": {"cell": {"a": 6.316, "b": 7.045, "c": 7.138, "alpha": 94.42, "beta": 116.46, "gamma": 112.22}, "sites": [["Ag", "1a", 0, 0, 0], ["Hg", "1a", 0.5011, 0.1594, 0.3756], ["Hg", "1a", 0.9115, 0.2591, 0.2334], ["In", "1a", 0.3511, 0.5715, -0.0848], ["Br", "1a", 0.2178, 0.1818, 0.7582], ["Br", "1a", 0.4517, 0.7853, 0.6691], ["Br", "1a", 0.7315, 0.7034, 0.299], ["Br", "1a", 0.9386, 0.5823, 0.8796]], "relaxed_in": "r²SCAN+rVV10", "before_relaxation": {"source": "a calculated one from the Alexandria database", "space_group": "P1", "cell": {"a": 7.073, "b": 7.34, "c": 8.036, "alpha": 92.98, "beta": 114.96, "gamma": 118.64}, "sites": [["Ag", "1a", 0, 0, 0], ["Hg", "1a", 0.3297, 0.1968, 0.4026], ["Hg", "1a", 0.9026, 0.4182, 0.3844], ["In", "1a", 0.3429, 0.6603, 0.0202], ["Br", "1a", 0.2587, 0.2939, 0.865], ["Br", "1a", 0.5463, 0.9378, 0.869], ["Br", "1a", 0.6032, 0.7896, 0.3815], ["Br", "1a", 0.9093, 0.5962, 0.9006]]}}, "notes_on_the_results": {"notes": ["DFT reaches this structure both by itself and after a learned potential has taken the relaxation's first steps. No distortion of lower symmetry was looked for, except any that an order of spins or orbitals brings, so the crystal may be unstable against one.", "The crystal's relaxation moved far from the starting structure.", "Through its 3 Br, Ag shares corners with 3 In. Through its 4 Br, In shares corners with 3 Ag. That count leaves out Hg.", "The strongest bonds, judged by their lengths, form layers, and the shortest contact between those is Hg–Br at 3.50 Å.", "The formation energy is relative to fcc Ag, solid Hg, fcc In and solid Br₂.", "No moments survive from a start with parallel spins.", "The band gap is indirect, from the zone-boundary point k = (0, 0, 0.5) to a point near k = (0.07, −0.02, 0.44). At their nearest, the two edges' k-points lie 0.07 Å⁻¹ apart. The least direct gap lies at the zone-boundary point k = (0, 0, 0.5). Here k is in the reciprocal axes of the conventional cell."]}, "run_times": {"relaxation_and_ground_state": ["The learned potential PET-MAD, first guess at the structure, which DFT may not use (8 atoms): 17 s on 4 vCPUs (AMD EPYC).", "Our DFT code, r²SCAN+rVV10 single point, 3 runs (8 atoms): from 14 s (24 k-points) to 32 s (36 k-points, spin-polarised) on 4 vCPUs (Intel Xeon), summing to 74 s.", "Our DFT code, r²SCAN+rVV10 relaxation, 4 runs (8 atoms): from 14 s (36 k-points, 11 steps) to 54 s (180 k-points, 6 steps) on 16 vCPUs, summing to 2.1 min.", "Our DFT code, r²SCAN+rVV10 relaxation (8 atoms, 24 k-points, 2 steps): 14 s on 4 vCPUs (Intel Xeon).", "Our DFT code, r²SCAN+rVV10 single point with band energies, 2 runs (8 atoms, 48 k-points): 13 s (bands at 52 k-points) and 19 s (bands at 154 k-points) on 16 vCPUs (Intel Xeon).", "Our DFT code, r²SCAN+rVV10 single point with band energies (8 atoms, 48 k-points, bands at 15 k-points): 22 s on 4 vCPUs (Intel Xeon).", "Our DFT code, r²SCAN+rVV10+SOC single point with band energies (8 atoms, 24 k-points, bands at 13 k-points): 6 s on 16 vCPUs (AMD EPYC).", "Together these used 53 vCPU-minutes."]}}